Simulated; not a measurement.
{"formula": "C24H22N4O8S2", "space_group": "P-1", "property": "relaxed structure and formation energy", "method": {"name": "r²SCAN+rVV10", "program": "dft", "known_error": "On molecular and organic crystals with hydrogen in our tests, none with a Hubbard U, it put 14 formation energies 0.1 eV per atom below their measured enthalpies, and made volumes 5% too small, on average. Its competing phases and elements may have used any of our builds. Put on one zero, their energies agreed within 0.13 meV per atom in nine of ten, but about one magnetic run in fifty ended in another state."}, "notes": ["The hull is built from a list of measured and predicted phases of these elements, in the same method. Most of those were relaxed by a learned potential and then loosely by DFT, which in a few left the potential's cell as it was.", "The formation energy leaves out zero-point energy, which matters with so much hydrogen, and in our tests those of compounds rich in N–H bonds lay 0.06 to 0.19 eV per atom below their measured enthalpies.", "The cohesive energy is relative to free atoms, and not to free molecules.", "An organic compound can lie far above the hull and still keep, since its bonds change only over high barriers.", "The groups are judged by their atoms' distances, and leave out bonds to metals.", "A label such as C1 counts that element's sites, in the structure's order.", "The formation energy is relative to graphite, H₂ molecules, O₂ molecules, N₂ molecules and orthorhombic S₈.", "Our list of phases has no other structure of this formula, so none was compared.", "In a crystal of molecules, the gap in r²SCAN+rVV10 was typically 35 to 45% narrower than by G₀W₀ in our tests."], "values": {"formation_energy_eV_per_atom": -0.271, "energy_above_hull_meV_per_atom": 230, "cohesive_energy_eV_per_atom": 5.01, "band_gap_eV": 2.6, "gap_is_direct": true, "least_direct_gap_eV": 2.6, "density_g_per_cm3": 1.62, "volume_Å3_per_atom": 9.53, "magnetic_order": "none", "covalent_groups_of_non_metals_per_formula_unit": {"C10H10N2": 1, "C7H4NO3S": 2, "H2O": 2}, "dimensions_of_bonding": 0, "is_polar": false, "nearest_neighbours_Å": {"H–O": 0.97, "H–N": 1.05, "C–H": 1.08, "C–O": 1.25, "C–N": 1.34, "C–C": 1.37, "O–S": 1.45}, "neighbours": {"C1, C4, C5, C6, C7 and C8": "1 H at 1.08 to 1.09 Å and 2 C at 1.37 to 1.40 Å (C–C–C 117 to 121°)", "C2 and C10": "3 C at 1.39 to 1.49 Å", "C3 and C9": "1 H at 1.08 Å, 1 N at 1.34 Å and 1 C at 1.37 to 1.38 Å (N–C–C 120°)", "C11": "2 C at 1.38 and 1.39 Å (123° apart) and 1 S at 1.77 Å", "C12": "1 O at 1.25 Å, 1 N at 1.34 Å and 1 C at 1.49 Å", "H1, H2, H3, H4, H5, H6, H8 and H11": "1 C at 1.08 to 1.09 Å", "H7": "1 O at 0.98 Å, facing 1 N at 1.86 Å (O–H···N 176°)", "H9": "1 N at 1.05 Å, facing 1 O at 1.63 Å (N–H···O 160°)", "H10": "1 O at 0.97 Å, facing 1 O at 1.82 Å (O–H···O 173°)", "O1": "2 H at 0.97 and 0.98 Å (106° apart)", "O2 and O3": "1 S at 1.45 Å", "O4": "1 C at 1.25 Å", "N1": "1 H at 1.05 Å and 2 C at 1.34 Å (C–N–C 122°)", "N2": "1 C at 1.34 Å and 1 S at 1.63 Å (C–N–S 112°)", "S": "2 O at 1.45 Å (115° apart), 1 N at 1.63 Å and 1 C at 1.77 Å"}, "lowest_mixture_of_other_formulas": [{"formula": "(NH4)2CO3·H2O", "space_group": "Pnma", "share_of_atoms": 0.425, "formation_energy_eV_per_atom": -0.855, "structure_is_from": "OQMD"}, {"formula": "C", "share_of_atoms": 0.375}, {"formula": "(NH4)2S5", "space_group": "P2_1/c", "share_of_atoms": 0.094, "formation_energy_eV_per_atom": -0.3, "structure_is_from": "the Materials Project"}, {"formula": "H2O", "space_group": "R-3", "share_of_atoms": 0.075, "formation_energy_eV_per_atom": -1.067, "structure_is_from": "the Materials Project"}, {"formula": "(NH4)2SO4", "space_group": "Pna2_1", "share_of_atoms": 0.031, "formation_energy_eV_per_atom": -0.92, "structure_is_from": "the Materials Project"}], "energy_above_that_mixture_meV_per_atom": 230}, "structure": {"cell": {"a": 8.108, "b": 8.088, "c": 9.656, "alpha": 96.09, "beta": 102.8, "gamma": 109.2}, "sites": [["C", "2i", 0.0165, 0.0656, 0.3207], ["C", "2i", 0.0491, 0.9688, 0.5592], ["C", "2i", 0.0816, 0.8847, 0.7919], ["C", "2i", 0.0841, 0.3893, 0.8221], ["C", "2i", 0.1038, 0.4437, 0.6925], ["C", "2i", 0.2102, 0.942, 0.5544], ["C", "2i", 0.2125, 0.3332, 0.9045], ["C", "2i", 0.2537, 0.4474, 0.6422], ["C", "2i", 0.3023, 0.891, 0.6693], ["C", "2i", 0.3603, 0.3348, 0.8543], ["C", "2i", 0.3798, 0.3928, 0.7265], ["C", "2i", 0.4885, 0.7229, 0.0804], ["H", "2i", -0.0331, 0.39, 0.8583], ["H", "2i", 0.0003, 0.4852, 0.6307], ["H", "2i", 0.042, 0.8643, 0.8903], ["H", "2i", 0.1407, 0.0523, 0.3077], ["H", "2i", 0.1989, 0.2908, 1.0055], ["H", "2i", 0.2679, 0.9616, 0.4642], ["H", "2i", 0.2786, 0.8906, 0.1401], ["H", "2i", 0.2704, 0.4905, 0.542], ["H", "2i", 0.3161, 0.8311, 0.8713], ["H", "2i", 0.3326, 0.077, 0.0968], ["H", "2i", 0.4278, 0.8695, 0.6723], ["O", "2i", 0.2388, 0.9914, 0.128], ["O", "2i", 0.2802, 0.4426, 0.2806], ["O", "2i", 0.4429, 0.7423, 0.4283], ["O", "2i", 0.4821, 0.7857, 0.9671], ["N", "2i", 0.2379, 0.8666, 0.7852], ["N", "2i", 0.3653, 0.7058, 0.1554], ["S", "2i", 0.4133, 0.6193, 0.2969]], "relaxed_in": "r²SCAN+rVV10", "before_relaxation": {"source": "a measured one from the Crystallography Open Database", "space_group": "P-1", "cell": {"a": 8.322, "b": 8.538, "c": 9.629, "alpha": 94.37, "beta": 102.87, "gamma": 110.28}, "sites": [["C", "2i", 0.0043, 0.0734, 0.3219], ["C", "2i", 0.0512, 0.9688, 0.557], ["C", "2i", 0.0953, 0.8734, 0.7837], ["C", "2i", 0.1034, 0.3798, 0.8188], ["C", "2i", 0.1301, 0.4364, 0.6925], ["C", "2i", 0.2068, 0.9493, 0.5453], ["C", "2i", 0.2252, 0.3256, 0.9045], ["C", "2i", 0.2787, 0.4427, 0.6465], ["C", "2i", 0.3001, 0.8952, 0.6531], ["C", "2i", 0.372, 0.33, 0.8591], ["C", "2i", 0.3982, 0.3891, 0.734], ["C", "2i", 0.481, 0.7249, 0.0702], ["H", "2i", 0.0029, 0.3779, 0.8471], ["H", "2i", 0.0464, 0.4713, 0.6365], ["H", "2i", 0.0579, 0.8469, 0.866], ["H", "2i", 0.11, 0.0658, 0.3115], ["H", "2i", 0.208, 0.2874, 0.99], ["H", "2i", 0.2474, 0.9733, 0.4639], ["H", "2i", 0.278, 0.909, 0.144], ["H", "2i", 0.2968, 0.4811, 0.5613], ["H", "2i", 0.301, 0.825, 0.838], ["H", "2i", 0.315, 0.071, 0.114], ["H", "2i", 0.4046, 0.8831, 0.6447], ["O", "2i", 0.2463, 0.9932, 0.1486], ["O", "2i", 0.2683, 0.4564, 0.2714], ["O", "2i", 0.4268, 0.7368, 0.4122], ["O", "2i", 0.4814, 0.7866, 0.9571], ["N", "2i", 0.2447, 0.8597, 0.769], ["N", "2i", 0.3577, 0.7055, 0.1417], ["S", "2i", 0.3992, 0.6221, 0.2846]]}}, "measured": ["Measured at 292 K: a = 8.322 Å, b = 8.538 Å, c = 9.629 Å, α = 94.37°, β = 102.87° and γ = 110.28° (Wang and Wei, Acta Crystallographica E, 2006; COD 2210137). The relaxed volume is 7.3% smaller. In the measured cell, the relaxed fractional coordinates put every atom but H within 0.25 Å of its measured place, and every H within 0.44 Å. A measured place of H is often rough, above all where it was found with X-rays, which hardly see H and put it too near the atom that it is bonded to."], "notes_on_the_results": {"notes": ["DFT reaches this structure both by itself and after a learned potential has taken the relaxation's first steps. No distortion of lower symmetry was looked for, except any that an order of spins or orbitals brings, so the crystal may be unstable against one.", "Its volume ends 7% smaller than in the measured structure from which it began. The calculation leaves out thermal and zero-point expansion.", "The strongest bonds, judged by their lengths, form separate C₁₀H₁₀N₂, C₇H₄O₃NS and H₂O groups, and the shortest contact between those is H–O at 1.63 Å. Between atoms other than H it is O–N at 2.64 Å.", "No moments survive from a start with parallel spins.", "The band gap is direct, at Γ. The valence bands are as high at the zone-boundary point k = (0.5, 0, 0), to within 0.01 eV. Here k is in the reciprocal axes of the conventional cell."]}, "run_times": {"relaxation_and_ground_state": ["The learned potential PET-MAD, first guess at the structure, which DFT may not use (60 atoms): 34 s on 4 vCPUs (AMD EPYC).", "r²SCAN+rVV10 single point, 2 runs (60 atoms, 18 k-points, spin-polarised): 15 to 16 s each on 16 vCPUs (Intel Xeon).", "r²SCAN+rVV10 relaxation, 5 runs (60 atoms): from 14 s (18 k-points, 2 steps) to 44 s (18 k-points, 16 steps) on 16 vCPUs, summing to 2.4 min.", "r²SCAN+rVV10 single point with band energies, 2 runs (60 atoms, 18 k-points): 30 s (bands at 30 k-points) and 50 s (bands at 96 k-points) on 16 vCPUs (Intel Xeon).", "Together these used 69 vCPU-minutes."]}}